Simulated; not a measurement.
{"formula": "AcH2I3", "space_group": "C2/m", "property": "Bader charges", "method": {"name": "r²SCAN+rVV10, with Bader's analysis of the density", "program": "our DFT code", "known_error": "In our tests on over 100 crystals, our DFT code's and VASP's mean charges of an element differed by 0.01 e in the median, and by about 0.3 e at most, in perchlorates, where our DFT code's match a calculation with all the electrons."}, "notes": ["A Bader charge is not an oxidation state: in a salt it's usually smaller, and in an alloy it also counts how the atoms share the space.", "Our own script averages the atoms' charges, and gives any maximum of the density on a bond between two like atoms of a non-metal or metalloid to those atoms.", "The values leave out spin–orbit coupling.", "The remaining notes are on the crystal's structure and ground state.", "The gap of a halide in r²SCAN+rVV10 is typically 25 to 35% too narrow, by our tests.", "With spin–orbit coupling a gap in r²SCAN+rVV10 is usually too narrow, so it needn't be nearer the real one than the gap without."], "structure": {"cell": {"a": 13.529, "b": 8.491, "c": 8.679, "beta": 113.24}, "sites": [["Ac", "2a", 0, 0, 0], ["Ac", "2c", 0, 0, 0.5], ["H", "4i", 0.3406, 0, 0.3534], ["H", "4i", 0.3627, 0, 0.2871], ["I", "4i", 0.2002, 0, 0.8734], ["I", "8j", 0.0946, 0.2549, 0.3073]], "relaxed_in": "r²SCAN+rVV10", "starting_structure": "a calculated one from the Alexandria database"}, "values": {"mean_charges_e": {"Ac": 2.06, "H": -0.01, "I": -0.68}, "mean_basin_volumes_Å3": {"Ac": 27.8, "H": 10.9, "I": 56.8}}, "ground_state": {"method": "r²SCAN+rVV10", "program": "our DFT code", "energy_above_hull_meV_per_atom": 117, "magnetic_order": "none"}, "notes_on_the_results": {"notes": ["The basins leave out 4% of the cell, where the density is under 0.001 electrons per bohr³."]}, "run_times": {"this_property": ["Our DFT code, r²SCAN+rVV10 single point with Bader charges (12 atoms, 96 k-points): 27 s on 16 vCPUs (Intel Xeon)."]}}